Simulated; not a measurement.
{"formula": "C20H12Cl4N2", "space_group": "P2_1/c", "property": "orbital make-up of the electronic states", "method": {"name": "r²SCAN+rVV10, with Löwdin's projections of the states", "program": "our DFT code", "known_error": "In our tests on 61 crystals, our DFT code and VASP agreed within 0.05 eV on a centre and 1 point on a share nine times in ten, but another choice of orbitals often changes a share by 10 to 60% of itself, and typically moves a centre by 0.1 eV, or by 0.3 for an early metal's d and 0.7 for a metal's p."}, "notes": ["Our DFT code projects the states on free atoms' orbitals, made orthogonal by Löwdin's method, and our own script averages over energy, so counts and shares are approximate.", "A shell's centre is the mean energy of the middle 80% of its filled states, over all its element's atoms, and its marks are the means around their 10% and 90% points. Its count includes its share of the bonds, so a formally empty shell has one too.", "Energies are from the valence-band top, and states are counted down to −12 eV. A shell may have gaps between its marks, so its centre is a mean and needn't be a level. Weight in a distant band can pull a mark far out, and the centre too.", "The shares of the highest filled and the lowest empty state are means over any states that are degenerate with them. Those within 0.3 eV can differ, since a flatter band nearby can outweigh that state.", "The rest of the states lies in shells that aren't named, such as most elements' outer s, or in no orbital, as between the atoms.", "The remaining notes are on the crystal's structure and ground state.", "In a crystal of molecules, the gap in r²SCAN+rVV10 was typically 35 to 45% narrower than by G₀W₀ in our tests."], "caution": "Some of these results are doubtful; see the notes after them.", "values": {"filled_shells": {"C 2p": {"electrons_per_atom": 2.7, "centre_eV": -5.36, "lower_mark_eV": -9.8, "upper_mark_eV": -1.4}, "H 1s": {"electrons_per_atom": 0.7, "centre_eV": -6.31, "lower_mark_eV": -10.1, "upper_mark_eV": -3.4}, "N 2p": {"electrons_per_atom": 3.4, "centre_eV": -3.77, "lower_mark_eV": -8.6, "upper_mark_eV": -0.8}, "Cl 3p": {"electrons_per_atom": 5.0, "centre_eV": -3.76, "lower_mark_eV": -7.0, "upper_mark_eV": -1.8}}, "shares_within_0.3_eV_of_the_valence_band_top_percent": {"C 2p": 73, "N 2p": 18, "Cl 3p": 2, "H 1s": 2, "the rest": 4}, "shares_within_0.3_eV_of_the_conduction_band_bottom_percent": {"C 2p": 78, "N 2p": 15, "Cl 3p": 2, "the rest": 4}, "shares_of_the_highest_filled_state_percent": {"C 2p": 80, "N 2p": 13, "Cl 3p": 2, "H 1s": 1, "the rest": 3}, "shares_of_the_lowest_empty_state_percent": {"C 2p": 79, "N 2p": 15, "Cl 3p": 1, "H 1s": 1, "the rest": 4}}, "structure": {"cell": {"a": 3.829, "b": 14.596, "c": 16.278, "beta": 101.8}, "sites": [["C", "4e", 0.0046, 0.1866, 0.4619], ["C", "4e", 0.0662, 0.7045, 0.1875], ["C", "4e", 0.0507, 0.2381, 0.3933], ["C", "4e", 0.1636, 0.602, 0.0498], ["C", "4e", 0.2373, 0.619, 0.2025], ["C", "4e", 0.2809, 0.5701, 0.1308], ["C", "4e", 0.3373, 0.9151, 0.9979], ["C", "4e", 0.3775, 0.5439, 0.4227], ["C", "4e", 0.3809, 0.5796, 0.285], ["C", "4e", 0.4603, 0.5425, 0.5743], ["H", "4e", 0.1018, 0.2123, 0.525], ["H", "4e", 0.2105, 0.6514, 0.4947], ["H", "4e", 0.204, 0.5614, -0.0031], ["H", "4e", 0.1788, 0.1955, 0.9019], ["H", "4e", 0.3777, 0.0387, 0.2114], ["H", "4e", 0.4353, 0.5767, 0.6321], ["N", "4e", 0.2368, 0.5906, 0.3484], ["Cl", "4e", -0.0018, 0.7252, 0.7685], ["Cl", "4e", 0.4733, 0.0384, 0.6432]], "relaxed_in": "r²SCAN+rVV10", "starting_structure": "a measured one from the Crystallography Open Database"}, "ground_state": {"method": "r²SCAN+rVV10", "program": "our DFT code", "energy_above_hull_meV_per_atom": 324, "magnetic_order": "none"}, "notes_on_the_results": {"notes": ["What a shell has below the lowest energy that is counted, as in the 2s bands of N, O and F, is left out, so its count can be short. That limit may run through a band here, so the marks and centres of H 1s may depend on it.", "The remaining notes are on the crystal's structure and ground state.", "Its volume ends 8% smaller and its cell's a ends 9% shorter than in the measured structure from which it began. The calculation leaves out thermal and zero-point expansion."]}, "run_times": {"this_property": ["Our DFT code, r²SCAN+rVV10 single point with density of states (76 atoms, 63 k-points, 240-point k-mesh for the density of states): 2.7 min on 16 vCPUs (AMD EPYC)."]}}